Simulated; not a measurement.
{"formula": "Mg2ZnS3", "space_group": "Cc", "property": "point defect", "of": {"defect": "Li on Zn's site"}, "method": {"name": "HSE06 supercell at one k-point, with the atoms held where r²SCAN left them after a search in PBEsol, and corrected for its size", "program": "VASP 6.6.1, with our DFT code for the band gap and the permittivities, and pydefect 0.10.1 for the correction", "known_error": "Only two deep acceptors' levels were checked, which were 0.06 and 0.13 eV deeper than measured; it binds localised holes less deeply than our study in r²SCAN, by up to 2 eV in the widest gaps."}, "notes": ["Charges from +1 to −1 were calculated, in a supercell of 48 atoms whose images lie 10.4 Å apart. There, at one mean-value k-point, away from Γ, VASP relaxed ten defect structures with PBEsol, and then, with r²SCAN, the best at each charge that the defect held. A relaxation stops, often at its first step in the second functional, once it is predicted to gain under 4 meV more in the first or 8 meV in the second, and that gain is counted. One that runs out of steps may have up to 50 meV left. The size correction (after Kumagai and Oba) uses a static permittivity of 7.0.", "This Li has no valence electron left to give once the defect's charge is −1, so at +1 the further holes are on the host's atoms. Only the nearest neighbours are listed, so longer bonds may be left out.", "The remaining notes are on the crystal's structure and ground state.", "The gap in r²SCAN is typically 20 to 30% too narrow, by our tests."], "caution": "Some of these results are doubtful; see the notes after them.", "values": {"host_band_gap_eV": 4.1, "stable_charges": null, "transition_levels": [{"charges": "+1/-1", "above_valence_band_eV": null, "below_conduction_band_eV": null}]}, "structure": {"cell": {"a": 6.821, "b": 11.833, "c": 6.811, "beta": 109.32}, "sites": [["Mg", "4a", 0, 0.0836, 0], ["Mg", "4a", 0.001, 0.2529, 0.5003], ["Zn", "4a", 0.0017, 0.4187, 0.0016], ["S", "4a", 0.3662, 0.4156, 0.1202], ["S", "4a", 0.3795, 0.2439, 0.6211], ["S", "4a", 0.3816, 0.0777, 0.1346]], "relaxed_in": "r²SCAN", "starting_structure": "a calculated one from the Alexandria database"}, "ground_state": {"method": "r²SCAN", "program": "our DFT code", "energy_above_hull_meV_per_atom": 31, "magnetic_order": "none"}, "notes_on_the_results": {"notes": ["VASP then ran HSE06 on three of the defect's structures and on the perfect cell, with the atoms held. Those are the states that were stable in r²SCAN or might become so, and the hybrid hasn't tested any other charge. The valence-band top is the perfect cell's highest level, moved by r²SCAN's step from its k-point to the true top, and the gap of 4.1 eV is HSE06's by our DFT code.", "As the Fermi level rises through the gap, the defect's charge seems to go from +1 to −1. (+1/−1) isn't settled: at a charge of 0, the study in r²SCAN, with self-interaction taken out, traps its hole, and the hybrid binds it less than that study does, and by under 0.6 eV if at all, on a structure from that study. Whatever that state's energy, the charges +1 and −1 cross 0.58 eV above the valence-band top and 3.51 eV below the conduction-band bottom, so the acceptor level is at least that deep. The charge of +1 may not be stable at all, since the state at a charge of 0 may lie lower.", "Counting from the valence-band top, the study from r²SCAN's energies, in the same gap, has (0/−1) at 1.01 eV. That study's energy at a charge of 0 isn't plain r²SCAN's, whose self-interaction tends to spread a carrier. The trapped hole's energy is taken from its orbital, as calculated in the same structure without that carrier.", "At a charge of −1, it has 4 S at 2.41 Å, where Zn had 4 S at 2.35 Å. At a charge of +1, it has 4 S at 2.30 to 2.45 Å, where Zn had 4 S at 2.35 Å, and lies 0.5 Å off the site, and 2 S atoms have moved 0.9 Å off their sites, and two S have formed a bond of 2.15 Å.", "With self-interaction taken out, the study in r²SCAN traps a hole 1.01 eV from the valence-band top, at a charge of 0. Methods can differ by half an eV or more on such a carrier, even on one structure.", "These further numbers aren't settled. A state at a charge of 0 isn't counted, since a carrier is bound less than in r²SCAN with its self-interaction taken out. If it is counted, then by HSE06's own states, at +1, 0 and −1, the metastable (0/−1) lies 0.45 eV above the valence-band top.", "No starting structure put a second hole into the first one's distortion, so a state with two may lie lower than any here, which would deepen its level or add one.", "HSE06 often makes so wide a gap too narrow, by a few tenths of an eV or, in the widest, by over 2 eV, so levels may lie further from one edge or both than is given, and one just inside the true gap may be missed."]}, "run_times": {"this_property": ["Our DFT code, r²SCAN single point (12 atoms, 36 k-points): 10 s on 4 vCPUs (Intel Xeon Platinum 8488C).", "Our DFT code, HSE06 single point with band energies (12 atoms, 3×3×3 k-mesh, bands at 2 k-points): 57 s on 16 vCPUs (AMD EPYC).", "Our DFT code, r²SCAN single point with band energies (12 atoms, 80 k-points, bands at 4 k-points): 16 s on 4 vCPUs (Intel Xeon 6975P-C).", "Our DFT code, r²SCAN DFPT Γ-point phonons, permittivity and Born charges with their ground state (12 atoms, 36 k-points, further k-points of its own for the field's response): 44 s on 16 vCPUs (AMD EPYC).", "pydefect, finite-size charge corrections, 16 runs: 2 to 4 s each on 4 vCPUs (AMD EPYC), summing to 47 s.", "Its runs, timed or not, include those on the perfect crystal, and the semilocal search for the defect's structures."]}}